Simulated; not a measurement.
{"formula": "Sn2GeI6", "space_group": "P-31m", "property": "orbital make-up of the electronic states", "method": {"name": "r²SCAN+rVV10, with Löwdin's projections of the states", "program": "our DFT code", "known_error": "In our tests on 61 crystals, our DFT code and VASP agreed within 0.05 eV on a centre and 1 point on a share nine times in ten, but another choice of orbitals often changes a share by 10 to 60% of itself, and typically moves a centre by 0.1 eV, or by 0.3 for an early metal's d and 0.7 for a metal's p."}, "notes": ["Our DFT code projects the states on free atoms' orbitals, made orthogonal by Löwdin's method, and our own script averages over energy, so counts and shares are approximate.", "A shell's centre is the mean energy of the middle 80% of its filled states, over all its element's atoms, and its marks are the means around their 10% and 90% points. Its count includes its share of the bonds, so a formally empty shell has one too.", "Energies are from the valence-band top, and states are counted down to −17 eV. A shell may have gaps between its marks, so its centre is a mean and needn't be a level. Weight in a distant band can pull a mark far out, and the centre too.", "The shares of the highest filled and the lowest empty state are means over any states that are degenerate with them. Those within 0.3 eV can differ, since a flatter band nearby can outweigh that state.", "The rest of the states lies in shells that aren't named, such as most elements' outer s, or in no orbital, as between the atoms.", "These states are calculated without spin–orbit coupling, which would split I 5p and Sn 5p.", "The remaining notes are on the crystal's structure and ground state.", "The gap of a halide in r²SCAN+rVV10 is typically 25 to 35% too narrow, by our tests.", "With spin–orbit coupling a gap in r²SCAN+rVV10 is usually too narrow, so it needn't be nearer the real one than the gap without."], "values": {"filled_shells": {"Sn 5s": {"electrons_per_atom": 2.0, "centre_eV": -5.4, "lower_mark_eV": -7.7, "upper_mark_eV": -0.3}, "Sn 5p": {"electrons_per_atom": 1.7, "centre_eV": null, "lower_mark_eV": null, "upper_mark_eV": -2.0}, "Ge 4s": {"electrons_per_atom": 2.0, "centre_eV": -6.77, "lower_mark_eV": -9.4, "upper_mark_eV": -0.8}, "Ge 4p": {"electrons_per_atom": 1.8, "centre_eV": null, "lower_mark_eV": null, "upper_mark_eV": -2.1}, "I 5p": {"electrons_per_atom": 5.2, "centre_eV": -2.19, "lower_mark_eV": -4.2, "upper_mark_eV": -0.7}}, "shares_within_0.3_eV_of_the_valence_band_top_percent": {"I 5p": 74, "Sn 5s": 23, "Sn 5p": 1, "Ge 4s": 1, "the rest": 1}, "shares_within_0.3_eV_of_the_conduction_band_bottom_percent": {"Sn 5p": 50, "Ge 4p": 27, "I 5p": 9, "the rest": 14}, "shares_of_the_highest_filled_state_percent": {"I 5p": 72, "Sn 5s": 24, "Ge 4s": 2, "the rest": 3}, "shares_of_the_lowest_empty_state_percent": {"Sn 5p": 52, "Ge 4p": 28, "I 5p": 3, "the rest": 17}}, "structure": {"cell": {"a": 7.618, "c": 6.999}, "sites": [["Sn", "2c", "1/3", "2/3", 0], ["Ge", "1a", 0, 0, 0], ["I", "6k", 0.3176, 0, 0.2596]], "relaxed_in": "r²SCAN+rVV10", "starting_structure": "a calculated one from the Alexandria database"}, "ground_state": {"method": "r²SCAN+rVV10", "program": "our DFT code", "energy_above_hull_meV_per_atom": 5, "magnetic_order": "none"}, "notes_on_the_results": {"notes": ["Part of Sn 5p lies far down, among the s bands, which pull its lower mark down to −11.5 eV, and can pull its centre too, which comes out at −3.76 eV, so neither is given as a value.", "Part of Ge 4p lies far down, among the s bands, which pull its lower mark down to −11.0 eV, and can pull its centre too, which comes out at −3.84 eV, so neither is given as a value."]}, "run_times": {"this_property": ["Our DFT code, r²SCAN+rVV10 single point with density of states (9 atoms, 4×4×4 k-mesh, 648-point k-mesh for the density of states): 10 s on 16 vCPUs (AMD EPYC)."]}}